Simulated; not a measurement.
{"step": "Ni(EtCp)2* → Ni(EtCp)* + (EtCp)*", "abbreviations": {"EtCp": "ethylcyclopentadienyl, C7H9"}, "face": "NiAl(110)", "about": "Part of a network of reactions for the thermal atomic layer deposition of NiAl on itself. The slab was cut from the crystal at rev-vdW-DF2's lattice (a = 2.881 Å), and is 6.2 Å thick, with its lowest 50% of atoms held and Al and Ni outermost. In rev-vdW-DF2 it had the lowest surface energy of 8 endings of 5 low-index faces that aren't polar, each in its smallest cell, at chemical potentials midway between those of the film's equilibria with its two neighbouring solids. In rev-vdW-DF2's tests of this slab with Cl, CO and an adatom, a finer k-mesh than the energies' moved an energy of adsorption by up to 0.02 eV (1.2%), a wider cell (where the site was the same) by 0.01 eV (1.1%), and more held layers by 0.04 eV (2.9%), where the percentages are of those energies' mean size.", "method": "Plane-wave PAW DFT in our DFT code. rev-vdW-DF2 made the structures and vibrations, from starts that learned potentials proposed, and r²SCAN+rVV10, optB88-vdW and RPBE are single points on those structures. optB88-vdW is close kin to rev-vdW-DF2, so their agreement shows little, and RPBE has no dispersion, so it binds large fragments too weakly. A star marks what is adsorbed. Each fragment is alone in its cell on a clean face, where a film that grows is crowded and rough. Energies are electronic, with no zero-point energy unless they say so. The slab is Al56Ni56, with its lowest 56 atoms held, in a cell of 1.64 nm² by 27.5 Å, with a dipole correction. Its k-mesh is 2×2 shifted for structures and 3×3 for energies, which are extrapolated from a Gaussian smearing of 0.2 eV. Each energy had a search for lower electronic states. rev-vdW-DF2's also tested for a magnet, and the other methods have spin only where it found one. Wavenumbers are with the slab held still, so by the reduced mass the stretch of a bond to one of its atoms is too low, by up to about half where that atom is much the lighter. Reactants and products are each at their lowest found, and apart, from runs that aren't among those timed here. For a metal complex that any cycle doses, a whole silane, H2, O2, O3 and N2O, that is only among the forms in which it lands from the gas. Free molecules and solids were relaxed in rev-vdW-DF2 too, in cells and meshes of their own, and each method has one cutoff for them and the slab. Atoms count as bonded within 1.22 times the sum of their covalent radii plus 0.1 Å, and hollows of different stacking aren't told apart.", "search": "The learned potential PET-MAD began 32 scans, and refined the lowest, which it also tried at 24 other places. Another learned potential climbed from 32 copies of the lowest tops. DFT tried 4 of the lowest paths, and a lower one may exist. Moves between sites and conformers are taken to be faster than the step. One calculator jumped between all these structures, which is the likely cause of any warning on its trajectory's energy.", "known_errors": ["Against 15 barriers of small molecules on Ru, Rh, Ir and NiAl, derived from measurements (three are those of functionals that match molecular beams, one of them RPBE), the mean absolute error was 0.41 eV (46% of the mean size) in rev-vdW-DF2, 0.50 (55%) in r²SCAN+rVV10, 0.35 (39%) in optB88-vdW and 0.16 (18%) in RPBE. On average rev-vdW-DF2 put the 7 from the gas 0.56 eV (77%) too low, the 5 splittings on the surface 0.29 eV (31%) too low and the 3 recombinations 0.28 eV (22%) too high. In rev-vdW-DF2, 29 differences between them of over 0.2 eV (0.87 on average) were 58% off, and 86% had the right sign. So rev-vdW-DF2 missed our pass mark (0.2 eV and 25%, with differences under 50% off and 85% right in sign). RPBE met it. Trends between faces are barely tested. No measured case had a halogen, a precursor or a large ligand, or was on Mo or a silicide.", "In all 26 whole reactions that were checked against tabulated enthalpies (of metal halides, carbonyls and RuO₄), all four methods put the way from the gaseous precursor to the film too far uphill, by a mean 1.6 to 1.9 eV a molecule (47% to 57% of the mean size). Their spread doesn't show this error, and how it's shared among the steps is unknown.", "A random 162 steps were searched again on PET-MAD alone, about three times as hard and from another seed. In rev-vdW-DF2 its top was over 0.1 eV lower (about 14% of a typical barrier) in 24, and that much higher in 11. Only 10 of the lower ones were converged saddles that lead to the products, and those were at most 0.5 eV lower.", "As a test of the program alone, VASP made r²SCAN+rVV10 single points on the same structures for 1099 steps of smaller fragments without spin. Its barriers differed from our DFT code's by a mean 0.004 eV (0.6% of their mean size), and by at most 0.03."], "outcome": "The top is a saddle that was converged on DFT's forces, with a negative curvature along its mode. DFT relaxations from its two sides gave the structures before and after it. Those could stop at 0.05 eV/Å, so either may be a shelf and no true minimum. The saddle's mode hardly changes the reacting Ni–C distance, so it's mainly another motion, such as a turn, a slide or an approach to the slab.", "top_above_the_reactants_eV": {"rev-vdW-DF2": 0.75, "r²SCAN+rVV10": 0.88, "optB88-vdW": 0.78, "RPBE": 1.16, "range": "0.41 eV, 46% of their mean size (0.13 eV without RPBE)"}, "top_above_the_free_molecule_eV": {"rev-vdW-DF2": -0.28, "r²SCAN+rVV10": -0.15, "optB88-vdW": -0.36, "RPBE": 1.34, "range": "1.70 eV, 319% of their mean size (0.21 eV without RPBE)", "signs": "differ, but only by RPBE's"}, "reaction_energy_eV": {"rev-vdW-DF2": -1.71, "r²SCAN+rVV10": -1.71, "optB88-vdW": -1.54, "RPBE": -0.74, "range": "0.97 eV, 68% of their mean size (0.17 eV without RPBE)", "signs": "agree"}, "rates": {"about": "By transition-state theory, at kT/h over the highest in free energy of the top and the two sides, with no tunnelling, diffusion or count of equivalent paths. Where two fragments meet, a constant is per site, and is to be multiplied by both coverages. The adsorbate's atoms vibrate harmonically on a rigid slab, with imaginary modes and those under 50 cm⁻¹ raised to that, which understates the entropy of what is loosely bound.", "°C": [200, 300, 400], "forward": {"rev-vdW-DF2_zero_point_change_to_the_top_eV": -0.13, "rev-vdW-DF2_prefactor_over_the_top_at_300_°C_per_s": "2.8e+12", "log10_rate_constant_per_s": {"rev-vdW-DF2": [5.7, 6.9, 7.8], "r²SCAN+rVV10": [4.4, 5.8, 6.9], "optB88-vdW": [5.4, 6.7, 7.6], "RPBE": [1.4, 3.3, 4.7], "range": [4.3, 3.6, 3.1], "range_without_RPBE": [1.3, 1.1, 0.9]}}, "backward": {"rev-vdW-DF2_zero_point_change_to_the_top_eV": -0.09, "rev-vdW-DF2_prefactor_over_the_top_at_300_°C_per_s": "2.6e+13", "log10_rate_constant_per_s": {"rev-vdW-DF2": [-12.0, -7.5, -4.3], "r²SCAN+rVV10": [-13.2, -8.5, -5.2], "optB88-vdW": [-10.4, -6.2, -3.2], "RPBE": [-5.9, -2.5, -0.1], "range": [7.3, 6.0, 5.1], "range_without_RPBE": [2.8, 2.3, 2.0]}}, "from_the_gas": {"about": "Of an ideal gas that is trapped at every collision, and then either leaves or takes this step, on 15 sites a nm².", "collisions_per_site_and_s_at_10_Pa": [5200.0, 4700.0, 4300.0], "log10_chance_per_collision": {"rev-vdW-DF2": [-2.8, -3.4, -3.7], "r²SCAN+rVV10": [-4.3, -4.5, -4.7], "optB88-vdW": [-2.0, -2.7, -3.1], "RPBE": [-20.1, -17.6, -15.8], "range": [18.1, 14.9, 12.7], "range_without_RPBE": [2.3, 1.8, 1.6]}}}, "in_rev-vdW-DF2": {"apart": {"Ni(EtCp)2*": "no bond to the slab", "Ni(EtCp)*": "Ni to 2 Al and 2 Ni", "(EtCp)*": "C to 1 Al; C to 1 Ni (×2); C to 1 Al and 1 Ni (×2)"}, "along_the_path": {"before": {"eV_against_the_top_on_the_structures_mesh": -0.69, "parting_Ni1–C30_Å": 2.15, "bonded": "no bond to the slab"}, "top": {"eV_against_the_top_on_the_structures_mesh": 0.0, "parting_Ni1–C30_Å": 2.02, "bonded": "C to 1 Al; C to 1 Ni"}, "after": {"eV_against_the_top_on_the_structures_mesh": -2.0, "parting_Ni1–C30_Å": 3.72, "bonded": "Ni to 2 Al and 1 Ni; C to 1 Al (×2); C to 1 Ni"}}, "at_the_top": {"bonds_to_the_slab_Å": {"C28–Al(s)": [2.2], "C30–Ni(s)": [2.18]}, "own_bonds_Å": {"C2–C6": 1.53, "Ni1–C9": 2.12, "C6–C9": 1.5, "Ni1–C10": 2.1, "C9–C10": 1.44, "Ni1–C12": 2.12, "C10–C12": 1.43, "Ni1–C14": 2.12, "C12–C14": 1.43, "Ni1–C16": 2.12, "C9–C16": 1.43, "C14–C16": 1.43, "C18–C22": 1.52, "C22–C25": 1.5, "C25–C26": 1.38, "C26–C28": 1.45, "Ni1–C30": 2.02, "C28–C30": 1.47, "C30–H31": 1.15, "Ni1–C32": 2.03, "C25–C32": 1.45, "C30–C32": 1.46}, "bader_charge_e": -0.55, "bader_charges_e": {"Ni1": 0.55, "C2": 0.03, "C6": 0.07, "C9": -0.09, "C10": -0.12, "C12": -0.1, "C14": -0.12, "C16": -0.12, "C18": 0.03, "C22": 0.05, "C25": -0.03, "C26": -0.05, "C28": -0.4, "C30": -0.31, "C32": -0.27}, "work_function_eV": {"clean": 4.87, "with_it": 4.26}, "d_band_centre_of_the_bonded_atoms_when_clean_eV": -1.54, "moment_of_the_cell_μB": 0.85, "largest_move_of_a_slab_atom_Å": 0.14, "wavenumbers_cm-1": "32i 37 44 48 56 61 63 72 74 111 127 132 156 185 219 225 242 249 266 288 303 332 379 416 422 442 545 557 577 602 622 626 682 743 758 759 767 775 788 805 819 821 851 860 877 913 943 967 983 1008 1014 1027 1033 1041 1047 1055 1060 1130 1171 1187 1212 1245 1245 1263 1275 1284 1284 1319 1343 1352 1363 1363 1384 1406 1423 1441 1444 1451 1453 1457 1493 2499 2855 2902 2912 2935 2938 2945 2969 2993 2996 3009 3012 3056 3117 3119 3124 3130 3145", "structure_Å": "Ni1 0.00 0.00 3.45; C2 -3.21 -1.93 3.94; H3 -3.94 -1.15 3.67; H4 -3.77 -2.85 4.17; H5 -2.60 -2.12 3.04; C6 -2.35 -1.50 5.13; H7 -3.00 -1.33 6.00; H8 -1.67 -2.32 5.42; C9 -1.53 -0.27 4.89; C10 -0.28 0.05 5.53; H11 0.24 -0.59 6.24; C12 0.15 1.34 5.08; H13 1.06 1.85 5.38; C14 -0.82 1.82 4.15; H15 -0.78 2.77 3.61; C16 -1.85 0.84 4.04; H17 -2.73 0.92 3.39; C18 2.96 -4.47 3.98; H19 2.75 -5.49 4.34; H20 3.67 -4.55 3.14; H21 3.45 -3.92 4.79; C22 1.67 -3.78 3.54; H23 0.94 -3.75 4.37; H24 1.18 -4.39 2.75; C25 1.85 -2.40 3.01; C26 3.02 -1.67 2.88; H27 4.01 -1.99 3.19; C28 2.76 -0.40 2.22; H29 3.32 0.51 2.46; C30 1.32 -0.36 1.96; H31 0.73 0.59 1.74; C32 0.75 -1.61 2.47; H33 -0.22 -2.04 2.18; Al(s) 3.34 -0.65 0.11; Ni(s) 0.89 0.20 -0.10"}}, "notes": ["Ni(EtCp)2* is taken as it lands from the gas, with no full bond from its Ni to the slab. A form with one may be much lower, and may be the one in which it lands on another face.", "Whatever has over nine atoms other than H is in a wider cell than the rest. Each energy is taken against its own cell's clean slab.", "In RPBE the reactant lies above the free molecule at this structure, so that method's rates here mean little."], "run_times": ["a search for a fragment's poses with the learned potential PET-MAD (145 atoms): 639 s on 16 vCPUs (AMD EPYC).", "a search for a step's saddles with the learned potential PET-MAD (145 atoms): 3,318 s on 16 vCPUs (AMD EPYC).", "rev-vdW-DF2 search for a saddle and its ends in our DFT code, with the learned potential PET-MAD choosing the steps, 2 runs (145 atoms): 717 to 13,020 s each on 16 vCPUs (AMD EPYC, Intel Xeon).", "rev-vdW-DF2 relaxation of a slab in our DFT code (112 atoms): 39 s on 16 vCPUs (AMD EPYC).", "rev-vdW-DF2 single point on a slab in our DFT code, with a search for lower electronic states, 2 runs (112 atoms): 33 to 406 s each on 16 vCPUs (AMD EPYC).", "r²SCAN+rVV10 single point on a slab in our DFT code, with a search for lower electronic states (112 atoms): 213 s on 16 vCPUs (AMD EPYC).", "optB88-vdW single point on a slab in our DFT code, with a search for lower electronic states (112 atoms): 73 s on 16 vCPUs (AMD EPYC).", "RPBE single point on a slab in our DFT code, with a search for lower electronic states (112 atoms): 48 s on 16 vCPUs (AMD EPYC).", "searches for saddles and their ends with a learned potential, and not DFT (145 atoms): 40 s on one shared H100.", "rev-vdW-DF2 single point on a slab in our DFT code, with a search for lower electronic states (145 atoms): 257 s on 32 vCPUs (AMD EPYC).", "r²SCAN+rVV10 single point on a slab in our DFT code, with a search for lower electronic states (145 atoms): 301 s on 32 vCPUs (AMD EPYC).", "optB88-vdW single point on a slab in our DFT code, with a search for lower electronic states (145 atoms): 218 s on 32 vCPUs (AMD EPYC).", "RPBE single point on a slab in our DFT code, with a search for lower electronic states (145 atoms): 155 s on 32 vCPUs (AMD EPYC).", "rev-vdW-DF2 force constants of an adsorbate by finite differences in our DFT code, 6 runs (145 atoms): 1,407 to 3,053 s each on 16 vCPUs (AMD EPYC)."]}